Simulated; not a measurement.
{"formula": "Cu2Ag2Au5", "space_group": "C2/m", "property": "optical response and colour of a metal", "method": {"name": "r²SCAN", "program": "dft", "known_error": "In our tests on 21 metals, its reflectance near 633 nm missed the measured one by 4 percentage points in the median, but by 19 to 28 in copper, TiN and AuAl₂, and in an earlier test by 38 in VN."}, "notes": ["The spectrum is that of independent particles, without local fields or spin–orbit coupling. The free electrons' damping isn't calculated, but taken as 0.1 eV. The transitions between bands are smeared by 0.1 eV, and their lifetimes, which would smooth peaks and dips, are left out.", "A reflectance is a flat surface's at normal incidence, and the colour is that of its mirror reflection in daylight. They and ε are means over polarisations. The film is free-standing and has that mean ε, and the sunlight is AM1.5G. The sphere is far smaller than the wavelength, and a value for a range is a mean over photon energy.", "r²SCAN puts the filled d bands of Cu, Ag and Au too high, so any transitions from them begin too low, in a true metal by some tenths of an eV.", "The lowest plasmon is taken as the first energy at which ε₁ rises through zero with an ε₂ under 2, or under 5 if that zero is sharp."], "structure": {"cell": {"a": 4.839, "b": 8.626, "c": 7.163, "beta": 101.94}, "sites": [["Cu", "4i", 0.2278, 0, 0.6645], ["Ag", "4g", 0, 0.3364, 0], ["Au", "2a", 0, 0, 0], ["Au", "8j", 0.2376, 0.3378, 0.663]], "relaxed_in": "r²SCAN", "starting_structure": "a calculated one from the Alexandria database"}, "values": {"unscreened_plasma_energy_of_free_electrons_eV": 7.51, "least_unscreened_plasma_energy_over_polarisations_eV": 7.12, "polarisation_of_plasmon_and_onset": "none, as they are those of the mean ε", "lowest_plasmon_eV": null, "interband_onset_eV": null, "reflectance_percent": {"450 nm": 52, "550 nm": 66, "633 nm": 75, "650 nm": 78}, "permittivity_at_633_nm": {"ε1": -11, "ε2": 7.1}, "interband_ε2": {"0.5 eV": 83, "0.75 eV": 33, "1 eV": 12, "1.25 eV": 7.4, "1.5 eV": 5.6, "2 eV": 6.5, "3 eV": 6.6, "5 eV": 4.4}, "plasmonic_quality_−ε1/ε2_at_633_nm": 1.6, "colour_CIELAB": {"L*": 85, "a*": 2, "b*": 13, "C*": 13}, "sunlight_absorbed_by_an_opaque_piece_percent": 22, "daylight_through_a_10_nm_film_percent": 43, "width_of_hyperbolic_range_eV": 0.0, "absorption_of_a_small_sphere_in_water_um2_per_um3": {"400 to 700 nm": 31, "700 to 1350 nm": 1.7}, "mean_interband_ε2_from_800_to_2500_nm": 23}, "ground_state": {"method": "r²SCAN", "program": "dft", "energy_above_hull_meV_per_atom": 50, "magnetic_order": "none"}, "notes_on_the_results": {"notes": ["The free electrons' plasma energy is 7.51 eV (7.8 nearly perpendicular to the bc plane, 7.6 along b and 7.1 at 10° from c). The mean ε₁ first rises through zero at 5.87 eV, but with an ε₂ of 3.7 that is too damped to count as a plasmon. With such a loss a zero counts only if its width is under a fifth of its energy, and this one's width is more than that energy. The mean ε has no plasmon up to 23 eV.", "Up to 8 eV, the mean ε₂ of the transitions between bands has a local peak of 6.9 at 2.2 eV. It is already over 1 at 0.3 eV, the lowest energy that is looked at, so no onset is given.", "At 633 nm, depending on the polarisation, the reflectance runs from 73 to 78%, a contrast of 5 points.", "The absorption of a small sphere of it in water has no strong, clear peak between 0.5 and 5 eV, but rises to 87 μm² per μm³ by 5 eV. The sphere's plasmon needs ε₁ near −3.5 and a small ε₂.", "From 5.71 eV to 6.19 eV, ε₁ is negative for one polarisation and positive for another. But to count as hyperbolic it has to be larger in size than ε₂ in both, and no such range is 0.05 eV wide. Within that stretch it comes nearest at 5.95 eV, where ε is −0.23 + 3.7i at 24° from c and 0.23 + 3.7i along b."]}, "run_times": {"this_property": ["r²SCAN single point with independent-particle optics (9 atoms, 432 k-points, 133 bands, k·p interpolation between the k-points): 4.2 min on 4 vCPUs (Intel Xeon)."]}}